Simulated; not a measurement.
{"series": "A molecule breaks one of its bonds on a bare surface (the surface: bare β-Ga₂O₃(010))", "what_changes": "the etchant", "about": "These values are gathered from the members' own records, and the series may have further members that aren't given here. A pair of members is compared in the methods that have both. The methods disagree on it if two put it in opposite orders, each by more than any stated margin, and it's otherwise too close to tell if one is within that margin. Signs are counted likewise. A percentage is null where the mean size is within the margin. Agreement between methods doesn't show that they're right.", "quantities": [{"quantity": "the barrier from the lowest earlier minimum on the surface to the saddle, in eV", "methods_and_checks": ["Plane-wave PAW DFT on slabs in VASP 6.6.1, with no zero-point terms. A learned potential proposed the structures, r²SCAN+rVV10 converged them, and any other method is a single point on those. This sort of step hasn't been checked against measurements. Where 17 saddles from the same search were set against experiments, mostly for small molecules on silicon and metals, r²SCAN+rVV10's energy from the gas was off by 0.38 eV on average (70% of their mean size), and too low in 16. These checks, and any counts of repeated searches, are from calculations in our DFT code, another code. The quickest 26 of 28 steps that were searched afresh in both codes had the same sort of outcome, though in one a search found only a part of the path. Their r²SCAN+rVV10 barriers and other energies differed by a mean 0.018 eV (under 2%), and by at most 0.05 eV but for two reaction energies (0.13 and 0.28 eV), whose searches probably found different products. The other 2 weren't compared. RPBE has no dispersion term, so can put a state that dispersion binds, as it does a large adsorbed molecule, far too high. The methods' agreement is therefore also counted without it."], "members": [{"member": "CF₃I", "note": "Its own record lists a doubt.", "r²SCAN+rVV10": 1.51, "HSE06-D3(BJ)": 1.81, "rev-vdW-DF2": 1.48, "RPBE": 1.71}, {"member": "CHF₃", "note": "Its own record lists a doubt. At its highest saddle the molecule is also losing an H, so that isn't the saddle of the named bond's plain splitting. Its path leads to CF₂ (near the surface, with no covalent bond to it) + F (on 2 Ga) + H (on 1 O), in a form 2.47 eV above the lowest product found in r²SCAN+rVV10. The barrier to that one wasn't calculated.", "r²SCAN+rVV10": 0.76, "HSE06-D3(BJ)": 0.91, "rev-vdW-DF2": 0.74, "RPBE": 0.83}, {"member": "CH₂F₂", "note": "Its path leads to CH₂F (on 1 O) + F (on 2 Ga), in a form 0.51 eV above the lowest product found in r²SCAN+rVV10. The barrier to that one wasn't calculated.", "r²SCAN+rVV10": 1.18, "HSE06-D3(BJ)": 1.32, "rev-vdW-DF2": 1.07, "RPBE": 1.17}, {"member": "CH₃F", "note": "Its path leads to CH₃ (on 1 O) + F (on 2 Ga), in a form 0.52 eV above the lowest product found in r²SCAN+rVV10. The barrier to that one wasn't calculated.", "r²SCAN+rVV10": 1.44, "HSE06-D3(BJ)": 1.67, "rev-vdW-DF2": 1.36, "RPBE": 1.49}, {"member": "COF₂", "note": "A path with no barrier was found."}, {"member": "ClF₃", "note": "A path with no barrier was found."}, {"member": "Cl₂", "r²SCAN+rVV10": 0.07, "HSE06-D3(BJ)": 0.19, "rev-vdW-DF2": 0.09, "RPBE": 0.22}, {"member": "PF₃", "note": "Its own record lists a doubt. Its path starts from an adduct with the surface, whose forming wasn't followed.", "r²SCAN+rVV10": 0.16, "HSE06-D3(BJ)": 0.17, "rev-vdW-DF2": 0.16, "RPBE": 0.16}, {"member": "SF₄", "note": "A path with no barrier was found."}, {"member": "SOCl₂", "note": "Its path leads to Cl (on 2 Ga) + SOCl (on 1 Ga and 1 O), in a form 0.61 eV above the lowest product found in r²SCAN+rVV10. The barrier to that one wasn't calculated.", "r²SCAN+rVV10": 0.02, "HSE06-D3(BJ)": 0.06, "rev-vdW-DF2": 0.01, "RPBE": 0.03}], "agreement": {"margin": 0.03, "all methods but RPBE": {"on_each_member's_sign": {"agree": 6, "disagree": 0, "too_close_to_tell": 1}, "on_each_pair's_order": {"agree": 20, "disagree": 0, "too_close_to_tell": 1}}, "all methods": {"on_each_member's_sign": {"agree": 6, "disagree": 0, "too_close_to_tell": 1}, "on_each_pair's_order": {"agree": 20, "disagree": 1}}, "HSE06-D3(BJ) against r²SCAN+rVV10": {"on_each_member's_sign": {"agree": 6, "disagree": 0, "too_close_to_tell": 1}, "on_each_pair's_order": {"agree": 20, "disagree": 0, "too_close_to_tell": 1}, "mean_difference": 0.141, "mean_absolute_difference_as_percent_of_the_mean_size": 19.3, "mean_absolute_difference_in_changes_between_members_as_percent_of_their_mean_size": 15.6}, "rev-vdW-DF2 against r²SCAN+rVV10": {"on_each_member's_sign": {"agree": 6, "disagree": 0, "too_close_to_tell": 1}, "on_each_pair's_order": {"agree": 21, "disagree": 0}, "mean_difference": -0.0329, "mean_absolute_difference_as_percent_of_the_mean_size": 5.3, "mean_absolute_difference_in_changes_between_members_as_percent_of_their_mean_size": 6.9}, "RPBE against r²SCAN+rVV10": {"on_each_member's_sign": {"agree": 6, "disagree": 0, "too_close_to_tell": 1}, "on_each_pair's_order": {"agree": 20, "disagree": 1}, "mean_difference": 0.0671, "mean_absolute_difference_as_percent_of_the_mean_size": 9.5, "mean_absolute_difference_in_changes_between_members_as_percent_of_their_mean_size": 12.0}}}, {"quantity": "the largest rise on the whole way from the reactants to the products, any desorption included, in eV", "methods_and_checks": ["Plane-wave PAW DFT on slabs in VASP 6.6.1, with no zero-point terms. A learned potential proposed the structures, r²SCAN+rVV10 converged them, and any other method is a single point on those. This sort of step hasn't been checked against measurements. Where 17 saddles from the same search were set against experiments, mostly for small molecules on silicon and metals, r²SCAN+rVV10's energy from the gas was off by 0.38 eV on average (70% of their mean size), and too low in 16. These checks, and any counts of repeated searches, are from calculations in our DFT code, another code. The quickest 26 of 28 steps that were searched afresh in both codes had the same sort of outcome, though in one a search found only a part of the path. Their r²SCAN+rVV10 barriers and other energies differed by a mean 0.018 eV (under 2%), and by at most 0.05 eV but for two reaction energies (0.13 and 0.28 eV), whose searches probably found different products. The other 2 weren't compared. RPBE has no dispersion term, so can put a state that dispersion binds, as it does a large adsorbed molecule, far too high. The methods' agreement is therefore also counted without it."], "members": [{"member": "CF₃I", "note": "Its own record lists a doubt.", "r²SCAN+rVV10": 1.51, "HSE06-D3(BJ)": 1.81, "rev-vdW-DF2": 1.48, "RPBE": 1.71}, {"member": "CHF₃", "note": "Its own record lists a doubt. At its highest saddle the molecule is also losing an H, so that isn't the saddle of the named bond's plain splitting. Its path leads to CF₂ (near the surface, with no covalent bond to it) + F (on 2 Ga) + H (on 1 O), in a form 2.47 eV above the lowest product found in r²SCAN+rVV10. The barrier to that one wasn't calculated.", "r²SCAN+rVV10": 0.76, "HSE06-D3(BJ)": 0.91, "rev-vdW-DF2": 0.74, "RPBE": 0.83}, {"member": "CH₂F₂", "note": "Its path leads to CH₂F (on 1 O) + F (on 2 Ga), in a form 0.51 eV above the lowest product found in r²SCAN+rVV10. The barrier to that one wasn't calculated.", "r²SCAN+rVV10": 1.18, "HSE06-D3(BJ)": 1.32, "rev-vdW-DF2": 1.07, "RPBE": 1.17}, {"member": "CH₃F", "note": "Its path leads to CH₃ (on 1 O) + F (on 2 Ga), in a form 0.52 eV above the lowest product found in r²SCAN+rVV10. The barrier to that one wasn't calculated.", "r²SCAN+rVV10": 1.44, "HSE06-D3(BJ)": 1.67, "rev-vdW-DF2": 1.36, "RPBE": 1.49}, {"member": "COF₂", "note": "A path with no barrier was found. The rise from the adsorbed complex is unknown."}, {"member": "ClF₃", "note": "A path with no barrier was found. The rise from the adsorbed complex is unknown."}, {"member": "Cl₂", "r²SCAN+rVV10": 0.07, "HSE06-D3(BJ)": 0.19, "rev-vdW-DF2": 0.09, "RPBE": 0.22}, {"member": "PF₃", "note": "Its own record lists a doubt. Its path starts from an adduct with the surface, whose forming wasn't followed.", "r²SCAN+rVV10": 0.16, "HSE06-D3(BJ)": 0.17, "rev-vdW-DF2": 0.16, "RPBE": 0.16}, {"member": "SF₄", "note": "A path with no barrier was found. The rise from the adsorbed complex is unknown."}, {"member": "SOCl₂", "note": "Its path leads to Cl (on 2 Ga) + SOCl (on 1 Ga and 1 O), in a form 0.61 eV above the lowest product found in r²SCAN+rVV10. The barrier to that one wasn't calculated.", "r²SCAN+rVV10": 0.02, "HSE06-D3(BJ)": 0.06, "rev-vdW-DF2": 0.01, "RPBE": 0.03}], "agreement": {"margin": 0.03, "all methods but RPBE": {"on_each_member's_sign": {"agree": 6, "disagree": 0, "too_close_to_tell": 1}, "on_each_pair's_order": {"agree": 20, "disagree": 0, "too_close_to_tell": 1}}, "all methods": {"on_each_member's_sign": {"agree": 6, "disagree": 0, "too_close_to_tell": 1}, "on_each_pair's_order": {"agree": 20, "disagree": 1}}, "HSE06-D3(BJ) against r²SCAN+rVV10": {"on_each_member's_sign": {"agree": 6, "disagree": 0, "too_close_to_tell": 1}, "on_each_pair's_order": {"agree": 20, "disagree": 0, "too_close_to_tell": 1}, "mean_difference": 0.141, "mean_absolute_difference_as_percent_of_the_mean_size": 19.3, "mean_absolute_difference_in_changes_between_members_as_percent_of_their_mean_size": 15.6}, "rev-vdW-DF2 against r²SCAN+rVV10": {"on_each_member's_sign": {"agree": 6, "disagree": 0, "too_close_to_tell": 1}, "on_each_pair's_order": {"agree": 21, "disagree": 0}, "mean_difference": -0.0329, "mean_absolute_difference_as_percent_of_the_mean_size": 5.3, "mean_absolute_difference_in_changes_between_members_as_percent_of_their_mean_size": 6.9}, "RPBE against r²SCAN+rVV10": {"on_each_member's_sign": {"agree": 6, "disagree": 0, "too_close_to_tell": 1}, "on_each_pair's_order": {"agree": 20, "disagree": 1}, "mean_difference": 0.0671, "mean_absolute_difference_as_percent_of_the_mean_size": 9.5, "mean_absolute_difference_in_changes_between_members_as_percent_of_their_mean_size": 12.0}}}, {"quantity": "the saddle's energy from the gas, in eV", "methods_and_checks": ["Plane-wave PAW DFT on slabs in VASP 6.6.1, with no zero-point terms. A learned potential proposed the structures, r²SCAN+rVV10 converged them, and any other method is a single point on those. This sort of step hasn't been checked against measurements. Where 17 saddles from the same search were set against experiments, mostly for small molecules on silicon and metals, r²SCAN+rVV10's energy from the gas was off by 0.38 eV on average (70% of their mean size), and too low in 16. These checks, and any counts of repeated searches, are from calculations in our DFT code, another code. The quickest 26 of 28 steps that were searched afresh in both codes had the same sort of outcome, though in one a search found only a part of the path. Their r²SCAN+rVV10 barriers and other energies differed by a mean 0.018 eV (under 2%), and by at most 0.05 eV but for two reaction energies (0.13 and 0.28 eV), whose searches probably found different products. The other 2 weren't compared. RPBE has no dispersion term, so can put a state that dispersion binds, as it does a large adsorbed molecule, far too high. The methods' agreement is therefore also counted without it."], "members": [{"member": "CF₃I", "note": "Its own record lists a doubt.", "r²SCAN+rVV10": 0.53, "HSE06-D3(BJ)": 0.86, "rev-vdW-DF2": 0.62, "RPBE": 1.56}, {"member": "CHF₃", "note": "Its own record lists a doubt. At its highest saddle the molecule is also losing an H, so that isn't the saddle of the named bond's plain splitting. Its path leads to CF₂ (near the surface, with no covalent bond to it) + F (on 2 Ga) + H (on 1 O), in a form 2.47 eV above the lowest product found in r²SCAN+rVV10. The barrier to that one wasn't calculated.", "r²SCAN+rVV10": 0.06, "HSE06-D3(BJ)": 0.36, "rev-vdW-DF2": 0.23, "RPBE": 0.84}, {"member": "CH₂F₂", "note": "Its path leads to CH₂F (on 1 O) + F (on 2 Ga), in a form 0.51 eV above the lowest product found in r²SCAN+rVV10. The barrier to that one wasn't calculated.", "r²SCAN+rVV10": 0.3, "HSE06-D3(BJ)": 0.66, "rev-vdW-DF2": 0.45, "RPBE": 1.18}, {"member": "CH₃F", "note": "Its path leads to CH₃ (on 1 O) + F (on 2 Ga), in a form 0.52 eV above the lowest product found in r²SCAN+rVV10. The barrier to that one wasn't calculated.", "r²SCAN+rVV10": 0.55, "HSE06-D3(BJ)": 0.92, "rev-vdW-DF2": 0.66, "RPBE": 1.28}, {"member": "COF₂", "note": "A path with no barrier was found."}, {"member": "ClF₃", "note": "A path with no barrier was found."}, {"member": "Cl₂", "r²SCAN+rVV10": -0.83, "HSE06-D3(BJ)": -0.5, "rev-vdW-DF2": -0.71, "RPBE": 0.05}, {"member": "PF₃", "note": "Its own record lists a doubt. Its path starts from an adduct with the surface, whose forming wasn't followed.", "r²SCAN+rVV10": -1.14, "HSE06-D3(BJ)": -0.99, "rev-vdW-DF2": -0.77, "RPBE": 0.06}, {"member": "SF₄", "note": "A path with no barrier was found."}, {"member": "SOCl₂", "note": "Its path leads to Cl (on 2 Ga) + SOCl (on 1 Ga and 1 O), in a form 0.61 eV above the lowest product found in r²SCAN+rVV10. The barrier to that one wasn't calculated.", "r²SCAN+rVV10": -1.34, "HSE06-D3(BJ)": -1.16, "rev-vdW-DF2": -1.15, "RPBE": -0.07}], "agreement": {"margin": 0.03, "all methods but RPBE": {"on_each_member's_sign": {"agree": 7, "disagree": 0}, "on_each_pair's_order": {"agree": 20, "disagree": 0, "too_close_to_tell": 1}}, "all methods": {"on_each_member's_sign": {"agree": 5, "disagree": 2}, "on_each_pair's_order": {"agree": 19, "disagree": 1, "too_close_to_tell": 1}}, "HSE06-D3(BJ) against r²SCAN+rVV10": {"on_each_member's_sign": {"agree": 7, "disagree": 0}, "on_each_pair's_order": {"agree": 20, "disagree": 0, "too_close_to_tell": 1}, "mean_difference": 0.289, "mean_absolute_difference_as_percent_of_the_mean_size": 42.5, "mean_absolute_difference_in_changes_between_members_as_percent_of_their_mean_size": 10.4}, "rev-vdW-DF2 against r²SCAN+rVV10": {"on_each_member's_sign": {"agree": 7, "disagree": 0}, "on_each_pair's_order": {"agree": 20, "disagree": 0, "too_close_to_tell": 1}, "mean_difference": 0.171, "mean_absolute_difference_as_percent_of_the_mean_size": 25.3, "mean_absolute_difference_in_changes_between_members_as_percent_of_their_mean_size": 10.4}, "RPBE against r²SCAN+rVV10": {"on_each_member's_sign": {"agree": 5, "disagree": 2}, "on_each_pair's_order": {"agree": 19, "disagree": 0, "too_close_to_tell": 2}, "mean_difference": 0.967, "mean_absolute_difference_as_percent_of_the_mean_size": 142.5, "mean_absolute_difference_in_changes_between_members_as_percent_of_their_mean_size": 25.7}}}, {"quantity": "the adsorption energy, in eV", "methods_and_checks": ["Plane-wave PAW DFT on slabs in VASP 6.6.1, with no zero-point terms. A learned potential proposed the structures, r²SCAN+rVV10 converged them, and any other method is a single point on those. This sort of step hasn't been checked against measurements. Where 17 saddles from the same search were set against experiments, mostly for small molecules on silicon and metals, r²SCAN+rVV10's energy from the gas was off by 0.38 eV on average (70% of their mean size), and too low in 16. These checks, and any counts of repeated searches, are from calculations in our DFT code, another code. The quickest 26 of 28 steps that were searched afresh in both codes had the same sort of outcome, though in one a search found only a part of the path. Their r²SCAN+rVV10 barriers and other energies differed by a mean 0.018 eV (under 2%), and by at most 0.05 eV but for two reaction energies (0.13 and 0.28 eV), whose searches probably found different products. The other 2 weren't compared. RPBE has no dispersion term, so can put a state that dispersion binds, as it does a large adsorbed molecule, far too high. The methods' agreement is therefore also counted without it."], "members": [{"member": "CF₃I", "note": "Its own record lists a doubt.", "r²SCAN+rVV10": -0.97, "HSE06-D3(BJ)": -0.95, "rev-vdW-DF2": -0.86, "RPBE": -0.15}, {"member": "CHF₃", "note": "Its own record lists a doubt. At its highest saddle the molecule is also losing an H, so that isn't the saddle of the named bond's plain splitting.", "r²SCAN+rVV10": -0.69, "HSE06-D3(BJ)": -0.55, "rev-vdW-DF2": -0.51, "RPBE": 0.0}, {"member": "CH₂F₂", "r²SCAN+rVV10": -0.88, "HSE06-D3(BJ)": -0.67, "rev-vdW-DF2": -0.62, "RPBE": 0.01}, {"member": "CH₃F", "r²SCAN+rVV10": -0.89, "HSE06-D3(BJ)": -0.74, "rev-vdW-DF2": -0.7, "RPBE": -0.21}, {"member": "COF₂", "r²SCAN+rVV10": -0.91, "HSE06-D3(BJ)": -0.69, "rev-vdW-DF2": -0.65, "RPBE": 0.02}, {"member": "ClF₃", "r²SCAN+rVV10": -1.37, "HSE06-D3(BJ)": -0.87, "rev-vdW-DF2": -1.15, "RPBE": -0.09}, {"member": "Cl₂", "r²SCAN+rVV10": -0.9, "HSE06-D3(BJ)": -0.69, "rev-vdW-DF2": -0.8, "RPBE": -0.18}, {"member": "PF₃", "note": "Its own record lists a doubt. Its path starts from an adduct with the surface, whose forming wasn't followed. The gas can also bind as an adduct, at -1.30 eV in r²SCAN+rVV10.", "r²SCAN+rVV10": -0.89}, {"member": "SOCl₂", "r²SCAN+rVV10": -1.36, "HSE06-D3(BJ)": -1.22, "rev-vdW-DF2": -1.16, "RPBE": -0.1}], "agreement": {"margin": 0.03, "all methods but RPBE": {"on_each_member's_sign": {"agree": 8, "disagree": 0}, "on_each_pair's_order": {"agree": 20, "disagree": 2, "too_close_to_tell": 6}}, "all methods": {"on_each_member's_sign": {"agree": 5, "disagree": 0, "too_close_to_tell": 3}, "on_each_pair's_order": {"agree": 11, "disagree": 8, "too_close_to_tell": 9}}, "HSE06-D3(BJ) against r²SCAN+rVV10": {"on_each_member's_sign": {"agree": 8, "disagree": 0}, "on_each_pair's_order": {"agree": 20, "disagree": 1, "too_close_to_tell": 7}, "mean_difference": 0.199, "mean_absolute_difference_as_percent_of_the_mean_size": 19.9, "mean_absolute_difference_in_changes_between_members_as_percent_of_their_mean_size": 54.4}, "rev-vdW-DF2 against r²SCAN+rVV10": {"on_each_member's_sign": {"agree": 8, "disagree": 0}, "on_each_pair's_order": {"agree": 21, "disagree": 0, "too_close_to_tell": 7}, "mean_difference": 0.19, "mean_absolute_difference_as_percent_of_the_mean_size": 19.1, "mean_absolute_difference_in_changes_between_members_as_percent_of_their_mean_size": 27.0}, "RPBE against r²SCAN+rVV10": {"on_each_member's_sign": {"agree": 5, "disagree": 0, "too_close_to_tell": 3}, "on_each_pair's_order": {"agree": 11, "disagree": 7, "too_close_to_tell": 10}, "mean_difference": 0.909, "mean_absolute_difference_as_percent_of_the_mean_size": 91.2, "mean_absolute_difference_in_changes_between_members_as_percent_of_their_mean_size": 104.6}}}, {"quantity": "the reaction energy, in eV"}]}